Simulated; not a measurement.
{"formula": "Y3Ir2Ge3", "space_group": "Cmcm", "property": "core-level shift in X-ray photoemission", "of": {"line": "Ge 3d", "reference": "germanium, in space group 227"}, "method": {"name": "r²SCAN without spin–orbit coupling, with a core electron lifted to the Fermi level on one atom in a supercell of 64 atoms, and the valence electrons relaxed (ΔSCF). Our own script subtracts the reference crystal's result", "program": "VASP 6.6.1, with our DFT code and pydefect 0.10.1 for a charged supercell's images", "known_error": "In our tests on 43 lines of metals it missed the measured shifts by 0.3 eV on average, and Pd's and Pt's in intermetallics were about 0.6 too high."}, "notes": ["The reference is counted from its valence band's top, so the shift is higher than it would be from its Fermi level, by up to its gap. The reference's hole is corrected for its periodic images, and that is subtracted with it.", "The sites of Ge are numbered as the structure lists them, and a value without a site is the mean over its atoms.", "A positive shift is a higher binding energy than the reference's. The initial-state part is from the level's depth in the ground state, and the screening part is positive where the hole is screened less well than in the reference. Satellites, vibrations and surfaces are left out.", "The level's depth is from the crystal's own cell, and the screening part from two runs of the supercell with the same settings, with the hole and without. There the hole's atom is a species of its own, and the others may have softer PAW files.", "The reference was calculated at its measured structure."], "values": {"binding_energy_from_the_fermi_level_eV": 28.49, "binding_energy_shift_eV": -0.87, "initial_state_part_eV": -0.57, "screening_part_eV": -0.29, "binding_energy_from_the_fermi_level_by_site_eV": {"Ge1": 28.26, "Ge2": 28.61}, "binding_energy_shift_by_site_eV": {"Ge1": -1.1, "Ge2": -0.75}, "initial_state_part_by_site_eV": {"Ge1": -0.9, "Ge2": -0.41}, "screening_part_by_site_eV": {"Ge1": -0.2, "Ge2": -0.34}, "counted_from": "the Fermi level", "reference_counted_from": "the valence band's top"}, "structure": {"cell": {"a": 4.296, "b": 10.48, "c": 14.302}, "sites": [["Y", "4c", 0, 0.1409, 0.25], ["Y", "8f", 0, 0.415, 0.1099], ["Ir", "8f", 0, 0.2998, 0.6019], ["Ge", "4c", 0, 0.8411, 0.25], ["Ge", "8f", 0, 0.1254, 0.0355]], "relaxed_in": "r²SCAN", "starting_structure": "a calculated one from the Materials Cloud three-dimensional crystals database, as copied in the data set Massive Atomic Diversity"}, "ground_state": {"method": "r²SCAN", "program": "our DFT code", "energy_above_hull_meV_per_atom": 0, "magnetic_order": "none"}, "run_times": {"this_property": ["Our DFT code, r²SCAN DFPT permittivity and Born charges with their ground state (2 atoms, 9×9×9 k-mesh, further k-points of its own for the field's response): 6 s on 4 vCPUs (AMD EPYC).", "pydefect, image-charge correction: 3 s on 4 vCPUs (AMD EPYC).", "Its runs, timed or not, include those on its reference."]}}